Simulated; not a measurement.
{"formula": "Ga7BN8", "space_group": "Cm", "property": "surface energy and band edges", "of": {"face": "(0 1 0)", "terminations": ["Ga3BN4, with N at 1.38 Å beneath it as cut", "N, with Ga4N2 at 0.17 Å beneath it as cut"]}, "method": {"name": "r²SCAN on a slab, with HSE06 for the band edges that are marked so", "program": "dft", "known_error": "In our tests on ten faces, ionisation energies were on average 0.4 eV off in HSE06 and 0.8 in r²SCAN, and up to 1.1 and 1.7 too low (MgO), and seven faces' affinities 0.3 and 0.4 eV off on average, and up to 0.9 and 1.2; the surface energy is untested."}, "notes": ["The band edges are the crystal's own, and leave out the face's states in the gap, which either side may hold.", "The cut breaks 12.8 Ga–N (1.89 to 2.00 Å) and 1.8 B–N (1.70 Å) bonds per nm², for the two new faces together.", "The slab's two sides differ, so its energy and stress are their means, and any pair of numbers is in the order of the terminations.", "The slab is bare and stoichiometric. A learned potential (PET-OMat) chose its cut and starting positions, from which r²SCAN relaxed it, with its middle held. A reconstruction may have been missed.", "The remaining notes are on the crystal's structure and ground state.", "The gap in r²SCAN is typically 20 to 30% too narrow, by our tests."], "values": {"mean_surface_energy_J_per_m2": 1.64, "ionisation_energy_eV": [5.99, 5.7], "electron_affinity_eV": [3.45, 3.16], "ionisation_energy_hse06_eV": [6.42, 6.1], "electron_affinity_hse06_eV": [3.02, 2.7], "empty_surface_states_below_conduction_bottom_eV": 0.17, "mean_tensile_surface_stress_averaged_over_directions_N_per_m": -0.6, "outer_atoms_move_out_from_slab_middle_A": [{"N": {"least": -0.18, "greatest": 0.14}, "B": -0.51, "Ga": {"least": -0.23, "greatest": -0.1}}, {"N": -0.3}]}, "structure": {"cell": {"a": 10.127, "b": 6.215, "c": 7.377, "beta": 133.1}, "sites": [["Ga", "2a", 0, 0, 0], ["Ga", "2a", 0.0972, 0, 0.6761], ["Ga", "2a", 0.5184, 0, 0.0025], ["Ga", "4b", 0.2661, 0.2506, 0.5136], ["Ga", "4b", 0.3446, 0.2446, 0.1737], ["B", "2a", 0.5934, 0, 0.6744], ["N", "2a", 0.3287, 0, 0.0038], ["N", "2a", 0.4301, 0, 0.6711], ["N", "2a", 0.792, 0, 0.9683], ["N", "2a", 0.9101, 0, 0.6752], ["N", "4b", 0.0777, 0.2775, 0.5267], ["N", "4b", 0.1548, 0.2452, 0.1754]], "relaxed_in": "r²SCAN", "starting_structure": "an ordered model of a disordered alloy, made by putting other elements into a structure from the Materials Project or the Crystallography Open Database and relaxing it with the learned potential PET-OMat", "slab": {"atoms": 96, "thickness_A": 18.6, "surface_cell": {"a": 7.38, "b": 7.41, "gamma": 93.5}}}, "ground_state": {"method": "r²SCAN", "program": "dft", "energy_above_hull_meV_per_atom": 136, "magnetic_order": "none"}, "run_times": {"this_property": ["The learned potential PET-OMat, first guess at the structure, which DFT may not use (16 atoms): 9 s on 4 vCPUs (AMD EPYC).", "The learned potential PET-OMat, screening and relaxations of candidate slabs, 4 runs (at most 128 atoms): from 1.8 min (1 face) to 9.1 min (14 faces) on 16 vCPUs, summing to 16 min.", "r²SCAN single point, 13 runs: from 10 s (64 atoms, 4 k-points, cell with vacuum) to 1.9 min (64 atoms, 81 k-points, cell with vacuum) on 16 vCPUs (AMD EPYC), summing to 7.8 min.", "r²SCAN single point, 6 runs: from 8 s (16 atoms, 80 k-points) to 25 s (32 atoms, 16 k-points, cell with vacuum) on 4 vCPUs (AMD EPYC), summing to 85 s.", "r²SCAN relaxation in a fixed cell, 6 runs (cell with vacuum): from 12 s (32 atoms, 9 k-points, 5 steps) to 76 s (96 atoms, 6 k-points, 9 steps) on 16 vCPUs (AMD EPYC), summing to 3.9 min.", "r²SCAN single point with band energies, 3 runs (cell with vacuum): from 28 s (48 atoms, 16 k-points, bands at 24 k-points) to 99 s (96 atoms, 9 k-points, bands at 20 k-points) on 16 vCPUs (AMD EPYC), summing to 3.2 min.", "r²SCAN single point with band energies, 2 runs (16 atoms, bands at 1 k-point): 6 s (45 k-points) and 10 s (63 k-points) on 4 vCPUs (AMD EPYC).", "HSE06 single point (16 atoms, 63 k-points): 19 s on 16 vCPUs (AMD EPYC).", "HSE06 single point, 3 runs (cell with vacuum): from 1.8 min (32 atoms, 9 k-points) to 15 min (64 atoms, 4 k-points) on 16 vCPUs (AMD EPYC), summing to 29 min.", "Together these used 16 vCPU-hours.", "These runs were for 4 cuts of its faces together."]}}